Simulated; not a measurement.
{"formula": "Li4PtIrO6", "space_group": "C2", "property": "magnetic ground state among collinear orders", "method": {"name": "r²SCAN", "program": "The DFT code, and the DFT code for spin–orbit coupling, in r²SCAN's locally collinear form", "known_error": "On insulators without a U in our tests, it told rightly whether a magnet has a net moment or is an antiferromagnet in 124 of 135, missed measured ordered moments by 0.4 μB on average, and gave an order to 9 of 22 that really have none. Its competing phases and elements may have used any of our builds. Put on one zero, their energies agreed within 0.13 meV per atom in nine of ten, but about one magnetic run in fifty ended in another state."}, "notes": ["The moments are spins alone, and a site's is that within a sphere whose radius is about 0.4 of its atom's shortest bond. That holds only a third to three quarters of a 4d or 5d ion's spin.", "A label such as O3 counts that element's sites, in the structure's order.", "The values with spin–orbit coupling rest on a further run, with no atom moved and the spins started along c. All the others leave it out.", "The magnetic orders were compared without spin–orbit coupling, which is strong on Ir, and can change which is lowest."], "caution": "Some of these results are doubtful; see the notes after them.", "values": {"magnetic_order": "antiferromagnetic", "kind_of_order_is_decided_in_this_method": true, "net_moment_μB_per_formula_unit": 0.0, "site_moments_μB": {"Pt": [0.03, -0.03], "Ir": [0.46, -0.46], "O3": [0.1, -0.1]}, "with_spin_orbit": {"sizes_of_spin_moments_μB": {"Ir": 0.17}}, "without_it_on_the_same_k_points": {"sizes_of_spin_moments_μB": {"Ir": 0.47}}, "list_of_orders": [{"order": "the ground state's order (spins opposed in all of the Ir–Ir pairs at 5.09 Å and none at 5.15 Å)", "energy_meV_per_magnetic_atom": -2.6}, {"order": "spins opposed in none of the Ir–Ir pairs at 5.09 Å and half at 5.15 Å", "energy_meV_per_magnetic_atom": -1.4}, {"order": "spins opposed in all of the Ir–Ir pairs at 5.09 Å and all at 5.15 Å", "energy_meV_per_magnetic_atom": -1.1}, {"order": "parallel spins", "energy_meV_per_magnetic_atom": 0}]}, "structure": {"cell": {"a": 5.255, "b": 8.854, "c": 5.09, "beta": 110.52}, "sites": [["Li", "2a", 0, 0, 0], ["Li", "2a", 0, 0.3187, 0], ["Li", "2a", 0, 0.6686, 0], ["Li", "2b", 0, 0.1674, 0.5], ["Pt", "2b", 0, 0.497, 0.5], ["Ir", "2b", 0, 0.8308, 0.5], ["O", "4c", 0.2389, 0.6646, 0.7394], ["O", "4c", 0.2503, 0.8365, 0.2653], ["O", "4c", 0.2482, 0.4864, 0.2724]], "relaxed_in": "r²SCAN", "starting_structure": "a calculated one from the Open Quantum Materials Database"}, "ground_state": {"method": "r²SCAN", "program": "The DFT code, and the DFT code for spin–orbit coupling, in r²SCAN's locally collinear form", "energy_above_hull_meV_per_atom": 28}, "notes_on_the_results": {"notes": ["By their coarse meshes of k-points, the list's energies can be several meV off.", "Spins are opposed in all of the Ir–Ir pairs at 5.09 Å and in none at 5.15 Å. The spins form alternating (001) layers, 4.8 Å apart.", "This is the lowest state found from seven collinear starts. The list's distances and energies, per Ir, are from rougher runs with fewer k-points, on the structure relaxed from parallel spins. With the full k-points, and relaxed only where that promised a gain, this state lies 2.6 meV per Ir below parallel spins. Relaxing this order promised next to no gain, so its structure is the one to which the parallel start relaxed. The list leaves out further states, from +1.3 up.", "Without a U, the gap in r²SCAN of a compound with moments on an open d shell can be several times too narrow.", "The two runs' gaps are 0.51 eV with the coupling and 0.48 eV without it. The gap with the coupling is given as it stands, so its difference from the ground state's own gap includes the change of PAW data. The spins' common axis was held where it started, and another may be lower in energy.", "With spin–orbit coupling, Ir's spin density can point many ways within each atom, and r²SCAN has no unique form for that. The run with it takes the locally collinear form, which follows the spin's direction at each point. The gap and Ir's spin can depend strongly on that choice, and on the code. The projected form, which is the DFT code's default and takes only the spin along one axis, tends to give narrower gaps, and the multicollinear form wider ones. None is known to be the most accurate.", "The integral of the spin density's size, whatever its direction, is 1.03 μB per formula unit with the coupling and 1.08 without it."]}}